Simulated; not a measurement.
{"fragment": "CH3NCH2", "formula": "C2H5N", "face": "C54-TiSi₂(131)", "about": "Part of a network of reactions for the thermal atomic layer deposition of TiSi2 on itself. The slab was cut from the crystal at rev-vdW-DF2's lattice (a = 4.805, b = 8.267, c = 8.541 Å), and is 7.5 Å thick, with its lowest 50% of atoms held and Si and Ti outermost. In rev-vdW-DF2 its surface energy is 10% above that of the lowest face that was tried, (111), at chemical potentials midway between those of the film's equilibria with its two neighbouring solids. In rev-vdW-DF2's tests of this slab with Cl, CO and an adatom, a finer k-mesh than the energies' moved an energy of adsorption by up to 0.01 eV (0.8%), a wider cell (where the site was the same) by 0.008 eV (0.5%), and more held layers by 0.01 eV (0.7%), where the percentages are of those energies' mean size. By rev-vdW-DF2's static energies this ending would take up more Si even at the film's Si-poor limit, so a lone fragment here binds to a face that would probably be partly covered. The film is taken to be this form of the crystal, though it may grow in another, or be amorphous.", "method": "Plane-wave PAW DFT. rev-vdW-DF2 made the structures and vibrations, from starts that learned potentials proposed, and r²SCAN+rVV10, optB88-vdW and RPBE are single points on those structures. optB88-vdW is close kin to rev-vdW-DF2, so their agreement shows little, and RPBE has no dispersion, so it binds large fragments too weakly. A star marks what is adsorbed. Each fragment is alone in its cell on a clean face, where a film that grows is crowded and rough. Energies are electronic, with no zero-point energy unless they say so. The slab is Ti24Si48, with its lowest 36 atoms held, in a cell of 1.11 nm² by 25 Å, with a dipole correction. Its k-mesh is 2×2 shifted for structures and 3×3 shifted for energies, which are extrapolated from a Gaussian smearing of 0.2 eV. Each energy had a search for lower electronic states. rev-vdW-DF2's also tested for a magnet, and the other methods have spin only where it found one. Free molecules and solids were relaxed in rev-vdW-DF2 too, in cells and meshes of their own, and each method has one cutoff for them and the slab. Atoms count as bonded within 1.22 times the sum of their covalent radii plus 0.1 Å, and hollows of different stacking aren't told apart. Wavenumbers are with the slab held still, so by the reduced mass the stretch of a bond to one of its atoms is too low, by up to about half where that atom is much the lighter.", "search": "The learned potential PET-MAD relaxed 112 starts, which were made by docking it at random sites. It then tried 64 changes to the lowest. Another learned potential relaxed 144 more starts. DFT relaxed 5 of the proposed structures.", "known_errors": ["Against 9 binding energies of H, O and small molecules on Ru, Rh and Ir, derived from measurements, the mean absolute error was 0.33 eV (29% of the mean size) in rev-vdW-DF2, 0.49 (43%) in r²SCAN+rVV10, 0.33 (29%) in optB88-vdW and 0.29 (25%) in RPBE. In rev-vdW-DF2, all of them were too strong. RPBE's error is mostly that of NH₃ and two alkanes, which it binds too weakly or not at all. In rev-vdW-DF2, 7 differences between them of over 0.2 eV (0.61 on average) were 25% off, and 100% had the right sign. So rev-vdW-DF2 missed our pass mark (0.2 eV and 25%, with differences under 50% off and 85% right in sign). Trends between faces are barely tested. No measured case had a halogen, a precursor or a large ligand, or was on Mo or a compound.", "A random 75 early fragments were searched again, about three times as hard and from another seed. In rev-vdW-DF2 that found a state over 0.1 eV lower (3% of a mean formation energy) in 6 of them, by at most 0.8 eV. The larger ones among them had had about 50 to 65 starts on PET-MAD, where later ones have 112."], "adsorption_energy_eV": {"reaction": "CH3NCH2(g) → CH3NCH2*", "rev-vdW-DF2": -2.22, "r²SCAN+rVV10": -2.39, "optB88-vdW": -2.22, "RPBE": -1.25, "range": "1.14 eV, 56% of their mean size (0.17 eV without RPBE)", "signs": "agree"}, "formation_energy_eV": {"reaction": "2 CH4(g) + NH3(g) → CH3NCH2* + 3 H2(g)", "rev-vdW-DF2": 0.89, "r²SCAN+rVV10": 1.1, "optB88-vdW": 0.83, "RPBE": 2.07, "range": "1.24 eV, 101% of their mean size (0.27 eV without RPBE)", "signs": "agree"}, "desorption": {"about": "Whole, by detailed balance with an ideal gas, assuming that every collision sticks with no barrier, on 15 sites a nm². It may react sooner. The adsorbate's atoms vibrate harmonically on a rigid slab, with imaginary modes and those under 50 cm⁻¹ raised to that, which understates the entropy of what is loosely bound.", "°C": [200, 300, 400], "rev-vdW-DF2_zero_point_change_on_adsorbing_eV": 0.07, "free_energy_of_adsorption_at_10_Pa_eV": {"rev-vdW-DF2": [-0.81, -0.52, -0.24], "r²SCAN+rVV10": [-0.98, -0.69, -0.41], "optB88-vdW": [-0.8, -0.52, -0.24], "RPBE": [0.17, 0.45, 0.73]}, "log10_rate_constant_per_s": {"rev-vdW-DF2": [-4.5, -0.5, 2.2], "r²SCAN+rVV10": [-6.3, -2.0, 0.9], "optB88-vdW": [-4.5, -0.5, 2.2], "RPBE": [5.9, 8.0, 9.5], "range": [12.2, 10.0, 8.6], "range_without_RPBE": [1.8, 1.5, 1.3]}}, "in_rev-vdW-DF2": {"bonded": "C to 1 Si; N to 1 Si and 1 Ti", "bonds_to_the_slab_Å": {"C1–Si(s)": [1.94], "N4–Si(s)": [1.86], "N4–Ti(s)": [2.23]}, "own_bonds_Å": {"C1–H2": 1.11, "C1–H3": 1.11, "C1–N4": 1.48, "N4–C5": 1.47, "C5–H6": 1.1, "C5–H7": 1.11, "C5–H8": 1.1}, "bader_charge_e": -1.38, "bader_charges_e": {"C1": -0.31, "H2": -0.0, "H3": 0.01, "N4": -1.38, "C5": 0.31, "H6": 0.01, "H7": 0.0, "H8": -0.0}, "work_function_eV": {"clean": 4.38, "with_it": 3.97}, "d_band_centre_of_the_bonded_atoms_when_clean_eV": 1.23, "largest_move_of_a_slab_atom_Å": 0.24, "wavenumbers_cm-1": "131 168 219 256 311 357 431 602 726 903 1061 1089 1102 1165 1201 1380 1406 1430 1435 2857 2887 2924 2954 2976", "poses_and_their_eV_above_it_on_the_structures_mesh": [["C to 1 Si; N to 1 Si and 1 Ti", 0.0], ["C to 1 Si and 1 Ti; N to 2 Ti", 0.14], ["C to 1 Si; N to 1 Si and 1 Ti", 0.15], ["C to 1 Si; N to 1 Ti", 0.22], ["C to 2 Ti; H to 1 Ti; N to 1 Si and 1 Ti", 0.25]], "structure_Å": "C1 0.00 0.00 1.69; H2 -0.56 -0.75 2.29; H3 0.85 0.36 2.30; N4 -0.86 1.14 1.32; C5 -1.26 1.94 2.48; H6 -0.37 2.40 2.94; H7 -1.77 1.32 3.23; H8 -1.95 2.75 2.17; Si(s) 0.67 -0.72 0.02; Ti(s) 0.03 1.95 -0.56; Si(s) -2.16 0.66 0.08"}, "run_times": ["a search for a fragment's poses with the learned potential PET-MAD (80 atoms): 883 s on 16 vCPUs (Intel Xeon).", "relaxations with a learned potential, and not DFT (80 atoms): 24 s on one shared H100.", "rev-vdW-DF2 relaxation of a slab, 6 runs (72 to 80 atoms): 31 to 132 s each on 16 vCPUs (AMD EPYC, Intel Xeon).", "rev-vdW-DF2 single point on a slab, with a search for lower electronic states, 3 runs (72 to 80 atoms): 14 to 739 s each on 16 vCPUs (AMD EPYC, Intel Xeon).", "r²SCAN+rVV10 single point on a slab, with a search for lower electronic states, 2 runs (72 to 80 atoms): 104 to 106 s each on 16 vCPUs (AMD EPYC).", "optB88-vdW single point on a slab, with a search for lower electronic states, 2 runs (72 to 80 atoms): 31 to 101 s each on 16 vCPUs (AMD EPYC, Intel Xeon).", "RPBE single point on a slab, with a search for lower electronic states, 2 runs (72 to 80 atoms): 40 to 91 s each on 16 vCPUs (Intel Xeon).", "rev-vdW-DF2 force constants of an adsorbate by finite differences in the DFT code, 2 runs (80 atoms): 377 to 401 s each on 16 vCPUs (AMD EPYC)."]}